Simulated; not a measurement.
{"formula": "K3BeZr6Cl15", "space_group": "C2/c", "property": "spin–orbit splittings at the band edges", "method": {"name": "r²SCAN with spin–orbit coupling", "program": "dft", "known_error": "In our tests on 11 semiconductors with no atom heavier than tellurium, r²SCAN's split-off energies were typically 5% under the measured ones (in Carrier and Wei, arXiv:cond-mat/0403409), while its gaps are usually too narrow, and its spin splittings have had only one test against measurement (Sakano et al., arXiv:1205.3005)."}, "notes": ["The bands, and so the gap, were made self-consistent with spin–orbit coupling, with no atom moved.", "The crystal has an inversion, which with time reversal keeps every level twofold, so no band's spins are split.", "Coordinates of k are in the reciprocal axes of the conventional cell.", "The remaining notes are on the crystal's structure and ground state.", "The gap of a halide in r²SCAN+rVV10 is typically 25 to 35% too narrow, by our tests."], "values": {"r²SCAN_gap_without_the_coupling_eV": 1.12, "r²SCAN_gap_with_the_coupling_eV": 1.12, "valence_top_at": "Γ", "conduction_bottom_at": "zone-boundary point k = (1, 0, 0)", "valence_spin_splitting_meV": 0, "valence_spin_splitting_coefficient_α_eV_Å": 0, "conduction_spin_splitting_meV": 0, "conduction_spin_splitting_coefficient_α_eV_Å": 0}, "structure": {"cell": {"a": 16.26, "b": 11.357, "c": 13.969, "beta": 92.52}, "sites": [["K", "4e", 0, 0.0573, 0.25], ["K", "8f", 0.1142, 0.2415, 0.5636], ["Be", "4c", 0.25, 0.25, 0], ["Zr", "8f", 0.1335, 0.1343, 0.9996], ["Zr", "8f", 0.1867, 0.3883, 0.0973], ["Zr", "8f", 0.197, 0.3485, 0.8631], ["Cl", "4a", 0, 0, 0], ["Cl", "8f", 0.048, 0.2729, 0.104], ["Cl", "8f", 0.0642, 0.2203, 0.8471], ["Cl", "8f", 0.12, 0.4495, 0.7083], ["Cl", "8f", 0.1225, 0.4905, 0.4565], ["Cl", "8f", 0.1744, 0.0161, 0.1501], ["Cl", "8f", 0.1899, 0.036, 0.4002], ["Cl", "8f", 0.2327, 0.2856, 0.2557]], "relaxed_in": "r²SCAN+rVV10", "starting_structure": "a measured one from the Crystallography Open Database"}, "ground_state": {"method": "r²SCAN+rVV10", "program": "dft", "energy_above_hull_meV_per_atom": 0, "magnetic_order": "none"}, "notes_on_the_results": {"notes": ["Without the coupling, neither edge is a threefold level that lies clear of the other bands, so no split-off energy is given."]}, "run_times": {"this_property": ["r²SCAN single point, 2 runs (50 atoms): 13 s (8 k-points) and 26 s (32 k-points) on 16 vCPUs (AMD EPYC).", "r²SCAN single point with band energies, 2 runs (50 atoms, 8 k-points): 27 s (bands at 21 k-points) and 32 s (bands at 46 k-points) on 16 vCPUs (AMD EPYC).", "r²SCAN+SOC single point with band energies (50 atoms, 8 k-points, with a search for the band edges over many further k-points): 82 s on 16 vCPUs (AMD EPYC).", "Together these used 48 vCPU-minutes."]}}